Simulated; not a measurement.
{"formula": "BaCa2Te3", "space_group": "P-3m1", "property": "infrared spectrum", "method": {"name": "r²SCAN+rVV10, from the harmonic vibrations at Γ and the Born charges, with the response to a field in r²SCAN", "program": "dft", "known_error": "In our tests of r²SCAN on 200 measured infrared and Raman lines of 41 crystals, half of the frequencies were within 1.6% and nine in ten within 7%, soft ones worst, but no intensity was compared with a measurement."}, "notes": ["By symmetry, the optical modes are 2A1g + 2Eg, seen in Raman spectra alone; and 3A2u + 3Eu, seen in infrared spectra alone.", "Only a few kinds of bond are examined in naming a mode's motion, so it may also stretch others.", "The lines are at their harmonic, transverse frequencies. Stability away from Γ wasn't calculated. Intensities are areas, averaged over directions and for a mole of the formula as it's written. A relative one has the largest as 100, and is null where symmetry forbids the line. Brackets give the direction of the field that is absorbed. Only the main shares of the kinetic energy are given.", "The values leave out spin–orbit coupling.", "The remaining notes are on the crystal's structure and ground state.", "The gap in r²SCAN+rVV10 is typically 20 to 30% too narrow, by our tests.", "With spin–orbit coupling a gap in r²SCAN+rVV10 is usually too narrow, so it needn't be nearer the real one than the gap without."], "values": {"infrared_active_lines": 6, "strongest_line_cm-1": 152, "its_intensity_km_per_mol": 839, "total_intensity_km_per_mol": 1369, "highest_polar_longitudinal_frequency_cm-1": 211, "lines": [{"frequency_cm-1": 64, "symmetry": "Eu (⊥ c)", "relative_intensity": 1, "raman_active": false, "kinetic_energy": "Te 56%, Ba 37%"}, {"frequency_cm-1": 72, "symmetry": "Eg", "relative_intensity": null, "raman_active": true, "kinetic_energy": "Te 87%"}, {"frequency_cm-1": 89, "symmetry": "A2u (∥ c)", "relative_intensity": 3, "raman_active": false, "kinetic_energy": "Te 70%, Ba 28%"}, {"frequency_cm-1": 97, "symmetry": "A1g", "relative_intensity": null, "raman_active": true, "kinetic_energy": "Te 92%"}, {"frequency_cm-1": 99, "symmetry": "Eu (⊥ c)", "relative_intensity": 9, "raman_active": false, "kinetic_energy": "Te 59%, Ba 40%"}, {"frequency_cm-1": 125, "symmetry": "A2u (∥ c)", "relative_intensity": 28, "raman_active": false, "kinetic_energy": "Te 54%, Ba 38%"}, {"frequency_cm-1": 146, "symmetry": "Eg", "relative_intensity": null, "raman_active": true, "kinetic_energy": "Ca 87%", "motion": "stretches Ca–Te"}, {"frequency_cm-1": 152, "symmetry": "Eu (⊥ c)", "relative_intensity": 100, "raman_active": false, "kinetic_energy": "Ca 79%, Te 21%", "motion": "stretches Ca–Te"}, {"frequency_cm-1": 182, "symmetry": "A2u (∥ c)", "relative_intensity": 22, "raman_active": false, "kinetic_energy": "Ca 76%", "motion": "stretches Ca–Te"}, {"frequency_cm-1": 214, "symmetry": "A1g", "relative_intensity": null, "raman_active": true, "kinetic_energy": "Ca 92%", "motion": "stretches Ca–Te"}]}, "structure": {"cell": {"a": 4.638, "c": 11.419}, "sites": [["Ba", "1a", 0, 0, 0], ["Ca", "2d", "1/3", "2/3", 0.3439], ["Te", "1b", 0, 0, 0.5], ["Te", "2d", "1/3", "2/3", 0.8104]], "relaxed_in": "r²SCAN+rVV10", "starting_structure": "a calculated one from the Alexandria database"}, "ground_state": {"method": "r²SCAN+rVV10", "program": "dft", "energy_above_hull_meV_per_atom": 25, "magnetic_order": "none"}, "notes_on_the_results": {"notes": ["The Born charges, as means over directions and each element's atoms, are 2.57 for Ba, 2.37 for Ca and −2.44 for Te."]}, "run_times": {"this_property": ["r²SCAN+rVV10 finite-difference Γ-point phonons with their ground state (6 atoms, 72 k-points): 20 s on 16 vCPUs (AMD EPYC).", "r²SCAN DFPT permittivity and Born charges with their ground state (6 atoms, 72 k-points, further k-points of its own for the field's response): 84 s on 4 vCPUs (Intel Xeon).", "Together these used 11 vCPU-minutes."]}}